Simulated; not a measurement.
{"formula": "AcBiOSe2", "space_group": "P4/nmm", "property": "refractive index and optical absorption", "method": {"name": "r²SCAN with spin–orbit coupling, by independent particles, with the shift that would give HSE06's gap without the coupling, and without excitons, local fields or phonons", "program": "dft", "known_error": "In our tests it missed 15 measured gaps of compounds of Tl, Pb or Bi by 0.4 eV on average, mostly too low, and eight refractive indices were 4% too high."}, "notes": ["Each transition is smeared by 0.1 eV, which limits how well an onset is placed.", "The remaining notes are on the crystal's structure and ground state.", "The ground state's two gaps alone don't show whether spin–orbit coupling has inverted the bands.", "Without spin–orbit coupling, the gap in r²SCAN+rVV10 of a compound of Pb, Bi or Po can be far wider than the real one, as it is in PbTe and Bi₂Te₃.", "With spin–orbit coupling a gap in r²SCAN+rVV10 is usually too narrow, unless the bands are inverted, so it needn't be nearer the real one than the gap without."], "structure": {"origin_choice": 2, "cell": {"a": 4.199, "c": 14.741}, "sites": [["Bi", "2c", 0.25, 0.25, 0.3719], ["Ac", "2c", 0.25, 0.25, 0.912], ["O", "2a", 0.75, 0.25, 0], ["Se", "2c", 0.25, 0.25, 0.1942], ["Se", "2c", 0.25, 0.25, 0.6032]], "relaxed_in": "r²SCAN+rVV10", "starting_structure": "a calculated one from the Alexandria database"}, "values": {"refractive_index_at_long_wavelengths": 4.4, "electronic_permittivity": 19.3, "refractive_index_at_589_nm": 2.87, "refractive_index_at_589_nm_by_polarisation": {"across c": 3.07, "along c": 3.12}, "birefringence_at_long_wavelengths": 1.893, "birefringence_at_589_nm": 0.048, "abbe_number": null, "onset_of_direct_absorption_at_1_per_μm_eV": 0.52, "onset_above_band_gap_eV": 0.04, "onset_of_direct_absorption_at_10_per_μm_eV": 1.16, "direct_absorption_at_589_nm_per_μm": 66, "efficiency_of_an_ideal_solar_cell_0.5_μm_thick_by_direct_absorption_percent": 13.4}, "ground_state": {"method": "r²SCAN+rVV10", "program": "dft", "energy_above_hull_meV_per_atom": 0, "magnetic_order": "none"}, "notes_on_the_results": {"notes": ["Every transition is moved up by 0.14 eV, which without the coupling would make the least direct gap 1.03 eV, as in HSE06. The coupling narrows r²SCAN's least direct gap by 0.51 eV, to 0.38 eV, which the shift makes 0.52 eV. It narrows r²SCAN's band gap by 0.56 eV, and the same change turns the 1.03 eV in HSE06 into 0.48 eV.", "Some polarisation reaches 1 per μm at 0.52 eV, and at 1.14 eV all of them do, a spread of 0.62 eV. By axis, it is first reached at 0.52 eV across c and 1.14 eV along c.", "Up to 8 eV, the mean ε₂, smoothed by 0.1 eV, has peaks of 22 at 1.6 eV and 7.9 at 4.2 eV.", "Light of 589 nm lies above the direct gap, so the index there is the real part of a complex one, which we haven't tested and which can change fast with the wavelength. The mean index doesn't rise from 656 nm to 486, where it is 3.53 and 1.80, so it has no Abbe number.", "Sunlight (AM1.5G) offers 66.8 mA/cm² above the band gap of 0.48 eV, of which a film 500 nm thick on a mirror, with no reflection at its front, absorbs 66.2. With only the radiative loss of a perfect absorber with that gap, a film's efficiency would be 13.4%.", "Without the coupling, by the same functional and shift, absorption would reach 1 per μm at 1.03 eV, which is at its band gap of 1.03 eV; the spread between polarisations would be 0.50 eV; at 589 nm the absorption would be 48 per μm and the index 3.93; a film's efficiency would be 31.4%."]}, "run_times": {"this_property": ["r²SCAN single point, 2 runs (10 atoms): 16 s (32 k-points) and 18 s (243 k-points) on 4 vCPUs.", "r²SCAN single point with band energies (10 atoms, 128 k-points, bands at 79 k-points): 13 s on 16 vCPUs (Intel Xeon).", "r²SCAN single point with band energies, 2 runs (10 atoms, 128 k-points): 18 s (bands at 16 k-points) and 23 s (bands at 21 k-points) on 4 vCPUs.", "HSE06 single point with band energies (10 atoms, 98 k-points, bands at 4 k-points): 46 s on 32 vCPUs (Intel Xeon).", "r²SCAN+SOC single point with band energies (10 atoms, 64 k-points, with a search for the band edges over many further k-points): 4.5 min on 16 vCPUs (Intel Xeon).", "r²SCAN+SOC ground state and band symmetries (10 atoms, 72 k-points): 84 s on 16 vCPUs (Intel Xeon).", "r²SCAN+SOC single point with independent-particle optics (10 atoms, 243 k-points, 6,561-point k-mesh for the optics, 144 empty bands): 72 min on 32 vCPUs (Intel Xeon).", "r²SCAN single point with independent-particle optics (10 atoms, 243 k-points, 6,561-point k-mesh for the optics, 72 empty bands): 7.0 min on 16 vCPUs (Intel Xeon).", "r²SCAN single point with independent-particle optics (10 atoms, 144 k-points, 72 empty bands, k·p interpolation between the k-points): 11 min on 4 vCPUs (Intel Xeon).", "Together these used 43 vCPU-hours."]}}